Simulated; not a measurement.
{"fragment": "H2", "formula": "H2", "face": "NiSi(010)", "about": "Part of a network of reactions for the thermal atomic layer deposition of NiSi on itself. The slab was cut from the crystal at rev-vdW-DF2's lattice (a = 5.156, b = 3.364, c = 5.600 Å), and is 6.7 Å thick, with its lowest 40% of atoms held and Ni and Si outermost. In rev-vdW-DF2 its surface energy is 16% above that of the lowest face that was tried, (111), at chemical potentials midway between those of the film's equilibria with its two neighbouring solids. In rev-vdW-DF2's tests of this slab with Cl, CO and an adatom, a finer k-mesh than the energies' moved an energy of adsorption by up to 0.01 eV (0.9%), a wider cell (where the site was the same) by 0.05 eV (3.9%), and more held layers by 0.03 eV (2.3%), where the percentages are of those energies' mean size. Large adsorbates in the wide cell also shift the top atoms sideways, by up to 0.5 Å, which those tests don't cover. ", "method": "Plane-wave PAW DFT. rev-vdW-DF2 made the structures and vibrations, from starts that learned potentials proposed, and r²SCAN+rVV10, optB88-vdW and RPBE are single points on those structures. optB88-vdW is close kin to rev-vdW-DF2, so their agreement shows little, and RPBE has no dispersion, so it binds large fragments too weakly. A star marks what is adsorbed. Each fragment is alone in its cell on a clean face, where a film that grows is crowded and rough. Energies are electronic, with no zero-point energy unless they say so. The slab is Ni40Si40, with its lowest 32 atoms held, in a cell of 1.16 nm² by 22.5 Å, with a dipole correction. Its k-mesh is 2×2 shifted for structures and 3×3 shifted for energies, which are extrapolated from a Gaussian smearing of 0.2 eV. Each energy had a search for lower electronic states. rev-vdW-DF2's also tested for a magnet, and the other methods have spin only where it found one. Free molecules and solids were relaxed in rev-vdW-DF2 too, in cells and meshes of their own, and each method has one cutoff for them and the slab. Atoms count as bonded within 1.22 times the sum of their covalent radii plus 0.1 Å, and hollows of different stacking aren't told apart. Wavenumbers are with the slab held still, so by the reduced mass the stretch of a bond to one of its atoms is too low, by up to about half where that atom is much the lighter.", "search": "The learned potential PET-MAD relaxed 40 starts, which were made by bringing the free molecule down onto the face, and as that could put its centre on the slab, 24 more that were docked. It then tried 16 changes to the lowest. Another learned potential relaxed 48 more starts. DFT relaxed 4 of the proposed structures.", "known_errors": ["Against 9 binding energies of H, O and small molecules on Ru, Rh and Ir, derived from measurements, the mean absolute error was 0.33 eV (29% of the mean size) in rev-vdW-DF2, 0.49 (43%) in r²SCAN+rVV10, 0.33 (29%) in optB88-vdW and 0.29 (25%) in RPBE. In rev-vdW-DF2, all of them were too strong. RPBE's error is mostly that of NH₃ and two alkanes, which it binds too weakly or not at all. In rev-vdW-DF2, 7 differences between them of over 0.2 eV (0.61 on average) were 25% off, and 100% had the right sign. So rev-vdW-DF2 missed our pass mark (0.2 eV and 25%, with differences under 50% off and 85% right in sign). Trends between faces are barely tested. No measured case had a halogen, a precursor or a large ligand, or was on Mo or a compound.", "A random 75 early fragments were searched again, about three times as hard and from another seed. In rev-vdW-DF2 that found a state over 0.1 eV lower (3% of a mean formation energy) in 6 of them, by at most 0.8 eV. The larger ones among them had had about 50 to 65 starts on PET-MAD, where later ones have 112."], "adsorption_energy_eV": {"reaction": "H2(g) → H2*", "rev-vdW-DF2": -0.1, "r²SCAN+rVV10": -0.2, "optB88-vdW": -0.05, "RPBE": 0.11, "range": "0.31 eV, 270% of their mean size (0.15 eV without RPBE)", "signs": "differ, but only by RPBE's"}, "desorption": {"about": "Whole, by detailed balance with an ideal gas, assuming that every collision sticks with no barrier, on 15 sites a nm². It may react sooner. The adsorbate's atoms vibrate harmonically on a rigid slab, with imaginary modes and those under 50 cm⁻¹ raised to that, which understates the entropy of what is loosely bound.", "°C": [200, 300, 400], "rev-vdW-DF2_zero_point_change_on_adsorbing_eV": 0.12, "free_energy_of_adsorption_at_10_Pa_eV": {"r²SCAN+rVV10": [0.79, 0.98, 1.18]}, "log10_rate_constant_per_s": {"r²SCAN+rVV10": [13.1, 13.4, 13.5]}, "unbound_at_this_structure_or_too_weakly_bound_for_a_rate_in": ["rev-vdW-DF2", "optB88-vdW", "RPBE"]}, "in_rev-vdW-DF2": {"bonded": "H to 1 Ni (×2)", "bonds_to_the_slab_Å": {"H1–Ni(s)": [1.72], "H2–Ni(s)": [1.72]}, "own_bonds_Å": {"H1–H2": 0.82}, "bader_charge_e": -0.03, "bader_charges_e": {"H1": -0.02, "H2": -0.01}, "work_function_eV": {"clean": 5.01, "with_it": 4.83}, "d_band_centre_of_the_bonded_atoms_when_clean_eV": -1.77, "largest_move_of_a_slab_atom_Å": 0.22, "wavenumbers_cm-1": "227 284 411 714 1268 3265", "poses_and_their_eV_above_it_on_the_structures_mesh": [["H to 1 Ni (×2)", 0.0], ["no bond to the slab", 0.06]], "structure_Å": "H1 0.00 0.00 1.79; H2 -0.02 0.80 1.61; Ni(s) 0.42 0.05 0.12"}, "run_times": ["a search for a fragment's poses with the learned potential PET-MAD (82 atoms): 317 s on 16 vCPUs (Intel Xeon).", "relaxations with a learned potential, and not DFT (82 atoms): 5 s on one shared H100.", "rev-vdW-DF2 relaxation of a slab, 5 runs (80 to 82 atoms): 40 to 115 s each on 16 vCPUs (AMD EPYC, Intel Xeon).", "rev-vdW-DF2 single point on a slab, with a search for lower electronic states, 4 runs (80 to 82 atoms): 25 to 412 s each on 16 vCPUs (AMD EPYC, Intel Xeon).", "r²SCAN+rVV10 single point on a slab, with a search for lower electronic states, 2 runs (80 to 82 atoms): 169 to 243 s each on 16 vCPUs (Intel Xeon).", "optB88-vdW single point on a slab, with a search for lower electronic states, 2 runs (80 to 82 atoms): 48 to 50 s each on 16 vCPUs (AMD EPYC, Intel Xeon).", "RPBE single point on a slab, with a search for lower electronic states, 2 runs (80 to 82 atoms): 28 to 33 s each on 16 vCPUs (AMD EPYC).", "rev-vdW-DF2 force constants of an adsorbate by finite differences in the DFT code (82 atoms): 289 s on 16 vCPUs (Intel Xeon)."]}